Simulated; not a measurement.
{"material": "amorphous Ga₀.₈Nb₀.₂O₁.₇ on GaN", "family": "amorphous insulators on GaN and silicon carbide", "design": {"channel": "GaN", "host": "Ga", "guest": "Nb", "share": 0.2, "nitrogen": 0}, "what": "one periodic stack of amorphous Ga₀.₈Nb₀.₂O₁.₇ and GaN(0001), with two interfaces", "formula": "Ga157Nb9H18N120O87", "method": "Quenched from the melt with the learned potential PET-MAD, and partly relaxed in r²SCAN with the channel's inner planes held. The barriers use this stack's line-up, HSE06 edges for the channel, and dielectric-dependent PBE0 edges for the vibrating glass. The channel is two mirrored halves, whose backs are capped with hydrogen and face each other across a gap.", "check_against_measurements": {"summary": "Barriers for holes were compared with 18 photoemission values from three groups, mostly of simple oxides on GaN. A change of insulator within one group's values was 0.63 eV off, against 1.03 eV for predicting no change, but among the metal oxides alone it was hardly better than predicting no change. Barriers for electrons failed the same check (1.6 eV off, no better than no change), and oxynitrides, the interface's own dipole and the other properties are unchecked.", "properties": {"barrier for holes": {"bar": "missed, with an error in a change of 0.63 eV, where 0.5 was allowed and predicting no change gives 1.03", "least_change_taken_as_resolved": "0.65 eV"}}, "failed": {"barrier for electrons": "an error in a change of 1.63 eV, against a bar of 0.50 and 1.60 for predicting no change"}}, "known_limit": "Against 12 measured cases on GaN and SiC, ten of this method's conduction edges were within about 0.8 eV, as often high as low. MgO's was about 3 eV too low, and that of an oxide of Al and Ti 1.5 eV too high. So a change in the barrier for electrons between insulators was no better than predicting none.", "caveats": ["By our own rule, a cell is partly crystallised if its cations' strongest Bragg peak is over half a perfect crystal's. Glassy ones have 0.15 to 0.4 of it, and some lie between.", "The hybrid's gaps of these glasses can miss those of real films by about 2 eV either way. Silica's is 9.9 eV against a measured 8.9 (Afanas'ev and Stesmans, 2000), and MgO's barriers on GaN are 2.3 eV for holes and 0.1 for electrons, against a measured 1.2 and 2.8 (Supardan and colleagues, 2019)."], "against_photoemission": "This very pair wasn't compared. In the check's Ga₂O₃ on GaN, the insulator's conduction edge over the channel's valence edge is 0.38 eV below one group's measured value, and the barrier for holes is within 0.1 eV of one group's measured value. This design may miss by another amount.", "quench_ps": 13.8, "partly_crystallised": false, "strongest_bragg_peak_of_the_cations": 0.202, "barriers_ev": {"electrons": 1.181, "holes": 1.072}, "r2scan_gap_at_one_k_point_ev": 2.424, "largest_force_left_ev_angstrom": 0.098, "structure_from_learned_potential": {"lattice_angstrom": [[9.567, 5.524, 0.0], [-9.567, 5.524, 0.0], [0.0, 0.0, 48.037]], "sites_fractional": [["Ga", 0.9995, 0.4956, 0.5831], ["Ga", 0.1696, 0.8305, 0.5828], ["Ga", 1.0, 0.9928, 0.5838], ["Ga", 0.1623, 0.3249, 0.5852], ["Ga", 0.3365, 0.6644, 0.5833], ["Ga", 0.3319, 0.1609, 0.5853], ["Ga", 0.4986, 0.4981, 0.5835], ["Ga", 0.669, 0.8318, 0.5831], ["Ga", 0.5013, 0.0002, 0.5826], ["Ga", 0.6705, 0.3329, 0.5824], ["Ga", 0.837, 0.6648, 0.5837], ["Ga", 0.829, 0.1628, 0.586], ["N", 0.1679, 0.6625, 0.5705], ["N", 0.3332, 0.9981, 0.5701], ["N", 0.1669, 0.1618, 0.571], ["N", 0.33, 0.4931, 0.571], ["N", 0.5025, 0.8323, 0.5705], ["N", 0.4986, 0.3294, 0.5717], ["N", 0.6684, 0.6644, 0.5707], ["N", 0.8356, 0.0003, 0.5714], ["N", 0.6677, 0.1657, 0.5698], ["N", 0.837, 0.5006, 0.5694], ["N", 0.0017, 0.8283, 0.57], ["N", 0.9974, 0.327, 0.5714], ["Ga", 0.1666, 0.666, 0.5299], ["Ga", 0.3332, 0.0003, 0.5298], ["Ga", 0.167, 0.1662, 0.5305], ["Ga", 0.3324, 0.4985, 0.5302], ["Ga", 0.5003, 0.8332, 0.5299], ["Ga", 0.4993, 0.3322, 0.5304], ["Ga", 0.6672, 0.6664, 0.53], ["Ga", 0.8341, 0.001, 0.5305], ["Ga", 0.6674, 0.1667, 0.5297], ["Ga", 0.8342, 0.5006, 0.5295], ["Ga", 0.0001, 0.8326, 0.5297], ["Ga", 0.9995, 0.3319, 0.5305], ["N", 0.0, 0.5, 0.5167], ["N", 0.1667, 0.8333, 0.5167], ["N", 0.0, 0.0, 0.5167], ["N", 0.1667, 0.3333, 0.5167], ["N", 0.3333, 0.6667, 0.5167], ["N", 0.3333, 0.1667, 0.5167], ["N", 0.5, 0.5, 0.5167], ["N", 0.6667, 0.8333, 0.5167], ["N", 0.5, 0.0, 0.5167], ["N", 0.6667, 0.3333, 0.5167], ["N", 0.8333, 0.6667, 0.5167], ["N", 0.8333, 0.1667, 0.5167], ["Ga", 0.0, 0.5, 0.476], ["Ga", 0.1667, 0.8333, 0.476], ["Ga", 0.0, 0.0, 0.476], ["Ga", 0.1667, 0.3333, 0.476], ["Ga", 0.3333, 0.6667, 0.476], ["Ga", 0.3333, 0.1667, 0.476], ["Ga", 0.5, 0.5, 0.476], ["Ga", 0.6667, 0.8333, 0.476], ["Ga", 0.5, 0.0, 0.476], ["Ga", 0.6667, 0.3333, 0.476], ["Ga", 0.8333, 0.6667, 0.476], ["Ga", 0.8333, 0.1667, 0.476], ["N", 0.1667, 0.6667, 0.4626], ["N", 0.3333, 1.0, 0.4626], ["N", 0.1667, 0.1667, 0.4626], ["N", 0.3333, 0.5, 0.4626], ["N", 0.5, 0.8333, 0.4626], ["N", 0.5, 0.3333, 0.4626], ["N", 0.6667, 0.6667, 0.4626], ["N", 0.8333, 1.0, 0.4626], ["N", 0.6667, 0.1667, 0.4626], ["N", 0.8333, 0.5, 0.4626], ["N", 0.0, 0.8333, 0.4626], ["N", 1.0, 0.3333, 0.4626], ["Ga", 0.1667, 0.6667, 0.4219], ["Ga", 0.3333, 1.0, 0.4219], ["Ga", 0.1667, 0.1667, 0.4219], ["Ga", 0.3333, 0.5, 0.4219], ["Ga", 0.5, 0.8333, 0.4219], ["Ga", 0.5, 0.3333, 0.4219], ["Ga", 0.6667, 0.6667, 0.4219], ["Ga", 0.8333, 1.0, 0.4219], ["Ga", 0.6667, 0.1667, 0.4219], ["Ga", 0.8333, 0.5, 0.4219], ["Ga", 0.0, 0.8333, 0.4219], ["Ga", 1.0, 0.3333, 0.4219], ["N", 0.0, 0.5, 0.4086], ["N", 0.1667, 0.8333, 0.4086], ["N", 0.0, 0.0, 0.4086], ["N", 0.1667, 0.3333, 0.4086], ["N", 0.3333, 0.6667, 0.4086], ["N", 0.3333, 0.1667, 0.4086], ["N", 0.5, 0.5, 0.4086], ["N", 0.6667, 0.8333, 0.4086], ["N", 0.5, 0.0, 0.4086], ["N", 0.6667, 0.3333, 0.4086], ["N", 0.8333, 0.6667, 0.4086], ["N", 0.8333, 0.1667, 0.4086], ["Ga", 0.0, 0.5, 0.3678], ["Ga", 0.1667, 0.8333, 0.3678], ["Ga", 0.0, 0.0, 0.3678], ["Ga", 0.1667, 0.3333, 0.3678], ["Ga", 0.3333, 0.6667, 0.3678], ["Ga", 0.3333, 0.1667, 0.3678], ["Ga", 0.5, 0.5, 0.3678], ["Ga", 0.6667, 0.8333, 0.3678], ["Ga", 0.5, 0.0, 0.3678], ["Ga", 0.6667, 0.3333, 0.3678], ["Ga", 0.8333, 0.6667, 0.3678], ["Ga", 0.8333, 0.1667, 0.3678], ["N", 0.1667, 0.6667, 0.3545], ["N", 0.3333, 1.0, 0.3545], ["N", 0.1667, 0.1667, 0.3545], ["N", 0.3333, 0.5, 0.3545], ["N", 0.5, 0.8333, 0.3545], ["N", 0.5, 0.3333, 0.3545], ["N", 0.6667, 0.6667, 0.3545], ["N", 0.8333, 1.0, 0.3545], ["N", 0.6667, 0.1667, 0.3545], ["N", 0.8333, 0.5, 0.3545], ["N", 0.0, 0.8333, 0.3545], ["N", 1.0, 0.3333, 0.3545], ["H", 0.3333, 1.0, 0.3333], ["H", 0.1667, 0.1667, 0.3333], ["H", 0.3333, 0.5, 0.3333], ["H", 0.5, 0.8333, 0.3333], ["H", 0.6667, 0.6667, 0.3333], ["H", 0.6667, 0.1667, 0.3333], ["H", 0.8333, 0.5, 0.3333], ["H", 0.0, 0.8333, 0.3333], ["H", 1.0, 0.3333, 0.3333], ["Ga", 0.0001, 0.5007, 0.0021], ["Ga", 0.1747, 0.8386, 0.9997], ["Ga", 0.0049, 0.0076, 0.9983], ["Ga", 0.1675, 0.3339, 0.0003], ["Ga", 0.3338, 0.6674, 0.9994], ["Ga", 0.3389, 0.1706, 0.0006], ["Ga", 0.5034, 0.5039, 0.0], ["Ga", 0.6714, 0.8317, 0.0005], ["Ga", 0.5077, 0.0015, 0.9998], ["Ga", 0.6648, 0.3341, 0.9999], ["Ga", 0.8375, 0.6686, 0.0007], ["Ga", 0.8348, 0.168, 0.0004], ["N", 0.1688, 0.6695, 0.0134], ["N", 0.3418, 0.0044, 0.0135], ["N", 0.1712, 0.1699, 0.0135], ["N", 0.3344, 0.5022, 0.0127], ["N", 0.5023, 0.8307, 0.013], ["N", 0.5018, 0.3368, 0.0137], ["N", 0.6708, 0.6675, 0.014], ["N", 0.8368, 0.0011, 0.0132], ["N", 0.6692, 0.1698, 0.0131], ["N", 0.8328, 0.4997, 0.0138], ["N", 0.0056, 0.8391, 0.0118], ["N", 0.0004, 0.3335, 0.014], ["Ga", 0.1675, 0.6676, 0.0541], ["Ga", 0.3348, 0.0008, 0.054], ["Ga", 0.1672, 0.1669, 0.054], ["Ga", 0.3335, 0.5004, 0.0537], ["Ga", 0.5002, 0.8327, 0.0538], ["Ga", 0.5002, 0.3338, 0.0541], ["Ga", 0.6671, 0.6667, 0.0543], ["Ga", 0.8343, 0.0, 0.0538], ["Ga", 0.6669, 0.1671, 0.0539], ["Ga", 0.8328, 0.4997, 0.0543], ["Ga", 0.0011, 0.8348, 0.0534], ["Ga", 1.0, 0.3329, 0.0544], ["N", 0.0, 0.5, 0.0674], ["N", 0.1667, 0.8333, 0.0674], ["N", 0.0, 0.0, 0.0674], ["N", 0.1667, 0.3333, 0.0674], ["N", 0.3333, 0.6667, 0.0674], ["N", 0.3333, 0.1667, 0.0674], ["N", 0.5, 0.5, 0.0674], ["N", 0.6667, 0.8333, 0.0674], ["N", 0.5, 0.0, 0.0674], ["N", 0.6667, 0.3333, 0.0674], ["N", 0.8333, 0.6667, 0.0674], ["N", 0.8333, 0.1667, 0.0674], ["Ga", 0.0, 0.5, 0.1081], ["Ga", 0.1667, 0.8333, 0.1081], ["Ga", 0.0, 0.0, 0.1081], ["Ga", 0.1667, 0.3333, 0.1081], ["Ga", 0.3333, 0.6667, 0.1081], ["Ga", 0.3333, 0.1667, 0.1081], ["Ga", 0.5, 0.5, 0.1081], ["Ga", 0.6667, 0.8333, 0.1081], ["Ga", 0.5, 0.0, 0.1081], ["Ga", 0.6667, 0.3333, 0.1081], ["Ga", 0.8333, 0.6667, 0.1081], ["Ga", 0.8333, 0.1667, 0.1081], ["N", 0.1667, 0.6667, 0.1215], ["N", 0.3333, 1.0, 0.1215], ["N", 0.1667, 0.1667, 0.1215], ["N", 0.3333, 0.5, 0.1215], ["N", 0.5, 0.8333, 0.1215], ["N", 0.5, 0.3333, 0.1215], ["N", 0.6667, 0.6667, 0.1215], ["N", 0.8333, 1.0, 0.1215], ["N", 0.6667, 0.1667, 0.1215], ["N", 0.8333, 0.5, 0.1215], ["N", 0.0, 0.8333, 0.1215], ["N", 1.0, 0.3333, 0.1215], ["Ga", 0.1667, 0.6667, 0.1622], ["Ga", 0.3333, 1.0, 0.1622], ["Ga", 0.1667, 0.1667, 0.1622], ["Ga", 0.3333, 0.5, 0.1622], ["Ga", 0.5, 0.8333, 0.1622], ["Ga", 0.5, 0.3333, 0.1622], ["Ga", 0.6667, 0.6667, 0.1622], ["Ga", 0.8333, 1.0, 0.1622], ["Ga", 0.6667, 0.1667, 0.1622], ["Ga", 0.8333, 0.5, 0.1622], ["Ga", 0.0, 0.8333, 0.1622], ["Ga", 1.0, 0.3333, 0.1622], ["N", 0.0, 0.5, 0.1755], ["N", 0.1667, 0.8333, 0.1755], ["N", 0.0, 0.0, 0.1755], ["N", 0.1667, 0.3333, 0.1755], ["N", 0.3333, 0.6667, 0.1755], ["N", 0.3333, 0.1667, 0.1755], ["N", 0.5, 0.5, 0.1755], ["N", 0.6667, 0.8333, 0.1755], ["N", 0.5, 0.0, 0.1755], ["N", 0.6667, 0.3333, 0.1755], ["N", 0.8333, 0.6667, 0.1755], ["N", 0.8333, 0.1667, 0.1755], ["Ga", 0.0, 0.5, 0.2163], ["Ga", 0.1667, 0.8333, 0.2163], ["Ga", 0.0, 0.0, 0.2163], ["Ga", 0.1667, 0.3333, 0.2163], ["Ga", 0.3333, 0.6667, 0.2163], ["Ga", 0.3333, 0.1667, 0.2163], ["Ga", 0.5, 0.5, 0.2163], ["Ga", 0.6667, 0.8333, 0.2163], ["Ga", 0.5, 0.0, 0.2163], ["Ga", 0.6667, 0.3333, 0.2163], ["Ga", 0.8333, 0.6667, 0.2163], ["Ga", 0.8333, 0.1667, 0.2163], ["N", 0.1667, 0.6667, 0.2296], ["N", 0.3333, 1.0, 0.2296], ["N", 0.1667, 0.1667, 0.2296], ["N", 0.3333, 0.5, 0.2296], ["N", 0.5, 0.8333, 0.2296], ["N", 0.5, 0.3333, 0.2296], ["N", 0.6667, 0.6667, 0.2296], ["N", 0.8333, 1.0, 0.2296], ["N", 0.6667, 0.1667, 0.2296], ["N", 0.8333, 0.5, 0.2296], ["N", 0.0, 0.8333, 0.2296], ["N", 1.0, 0.3333, 0.2296], ["H", 0.3333, 1.0, 0.2508], ["H", 0.1667, 0.1667, 0.2508], ["H", 0.3333, 0.5, 0.2508], ["H", 0.5, 0.8333, 0.2508], ["H", 0.6667, 0.6667, 0.2508], ["H", 0.6667, 0.1667, 0.2508], ["H", 0.8333, 0.5, 0.2508], ["H", 0.0, 0.8333, 0.2508], ["H", 1.0, 0.3333, 0.2508], ["O", 0.0055, 0.4853, 0.6222], ["O", 0.3463, 0.1214, 0.7685], ["Nb", 0.5268, 0.7832, 0.8816], ["Ga", 0.2624, 0.9286, 0.7552], ["O", 0.1136, 0.9358, 0.9137], ["O", 0.484, 0.3262, 0.8169], ["O", 0.8143, 0.4539, 0.7111], ["O", 0.4142, 0.7734, 0.7073], ["Ga", 0.6963, 0.9773, 0.9427], ["O", 0.248, 0.9025, 0.7143], ["O", 0.8063, 0.768, 0.9087], ["O", 0.662, 0.5176, 0.8638], ["Ga", 0.0576, 0.9171, 0.8402], ["O", 0.6464, 0.5218, 0.9187], ["Ga", 0.4423, 0.9558, 0.7097], ["O", 0.3133, 0.4642, 0.7205], ["O", 0.146, 0.9665, 0.6662], ["O", 0.3045, 0.667, 0.9596], ["Nb", 0.0705, 0.9723, 0.7088], ["O", 0.9903, 0.5019, 0.9634], ["O", 0.8589, 0.0528, 0.917], ["O", 0.9499, 0.7442, 0.8212], ["O", 0.1223, 0.5766, 0.7186], ["O", 0.6409, 0.2077, 0.7804], ["O", 0.9996, 0.9999, 0.8636], ["Ga", 0.8081, 0.6143, 0.8909], ["O", 0.6835, 0.8456, 0.6216], ["Ga", 0.1893, 0.0231, 0.947], ["O", 0.8569, 0.4919, 0.9104], ["O", 0.6888, 0.2455, 0.6652], ["O", 0.5814, 0.8604, 0.7985], ["Ga", 0.1243, 0.723, 0.7007], ["O", 0.5535, 0.6849, 0.7503], ["O", 0.6953, 0.8255, 0.9618], ["O", 0.4427, 0.0084, 0.8083], ["O", 0.0073, 0.962, 0.6213], ["O", 0.9202, 0.0016, 0.7157], ["O", 0.9775, 0.7485, 0.713], ["Ga", 0.6148, 0.0691, 0.6498], ["Ga", 0.5106, 0.4592, 0.8892], ["O", 0.7211, 0.003, 0.6733], ["Ga", 0.5698, 0.0038, 0.7777], ["O", 0.0952, 0.9584, 0.7492], ["O", 0.0691, 0.6856, 0.6643], ["Ga", 0.8693, 0.9363, 0.8899], ["O", 0.9863, 0.7039, 0.8729], ["Nb", 0.8945, 0.111, 0.76], ["O", 0.9529, 0.3318, 0.6746], ["Ga", 0.1826, 0.1165, 0.7758], ["O", 0.9118, 0.2308, 0.7247], ["Ga", 0.4805, 0.189, 0.7972], ["Nb", 0.3784, 0.6399, 0.7345], ["O", 0.7943, 0.1675, 0.624], ["Ga", 0.496, 0.3508, 0.9427], ["O", 0.2257, 0.535, 0.664], ["Ga", 0.1254, 0.3438, 0.6596], ["O", 0.9753, 0.4608, 0.8596], ["O", 0.5194, 0.5139, 0.962], ["Ga", 0.9789, 0.8217, 0.7835], ["Ga", 0.8433, 0.3404, 0.6407], ["O", 0.3071, 0.1313, 0.6245], ["O", 0.7917, 0.4656, 0.8148], ["Ga", 0.3356, 0.8822, 0.8338], ["O", 0.4065, 0.3017, 0.9088], ["Ga", 0.147, 0.5046, 0.9456], ["Nb", 0.1758, 0.8368, 0.8933], ["Ga", 0.8237, 0.3566, 0.7882], ["O", 0.3466, 0.9203, 0.9115], ["Ga", 0.3685, 0.8498, 0.9441], ["O", 0.4187, 0.8311, 0.8604], ["O", 0.8626, 0.817, 0.6684], ["Ga", 0.9934, 0.1947, 0.9411], ["Ga", 0.3211, 0.9831, 0.6418], ["O", 0.5488, 0.8535, 0.9183], ["Ga", 0.6416, 0.4894, 0.8247], ["O", 0.2751, 0.6153, 0.7665], ["O", 0.4356, 0.9753, 0.6694], ["O", 0.1809, 0.7113, 0.8276], ["O", 0.8757, 0.2172, 0.7857], ["O", 0.3498, 0.1807, 0.9614], ["O", 0.2183, 0.8783, 0.9621], ["Ga", 0.1043, 0.5912, 0.7723], ["O", 0.9214, 0.4787, 0.7562], ["O", 0.0444, 0.0511, 0.9601], ["Ga", 0.6952, 0.6751, 0.9427], ["O", 0.0409, 0.1523, 0.6695], ["O", 0.1171, 0.988, 0.8043], ["Ga", 0.1685, 0.6323, 0.64], ["O", 0.3144, 0.3626, 0.6658], ["O", 0.2164, 0.1494, 0.7098], ["O", 0.8663, 0.9295, 0.781], ["O", 0.8387, 0.664, 0.623], ["O", 0.179, 0.8198, 0.6219], ["O", 0.5325, 0.9768, 0.9621], ["Ga", 0.0087, 0.4841, 0.8961], ["Ga", 0.3426, 0.3363, 0.7026], ["Nb", 0.9922, 0.5898, 0.8327], ["O", 0.1421, 0.2815, 0.6229], ["O", 0.1445, 0.3444, 0.9623], ["O", 0.4573, 0.5903, 0.8832], ["O", 0.6333, 0.451, 0.6709], ["Ga", 0.8923, 0.1308, 0.6916], ["O", 0.0514, 0.3723, 0.9177], ["Ga", 0.8734, 0.6061, 0.7383], ["O", 0.4267, 0.9251, 0.7516], ["Nb", 0.7109, 0.8326, 0.6586], ["O", 0.2276, 0.9334, 0.8571], ["O", 0.5148, 0.5156, 0.622], ["Nb", 0.6305, 0.3216, 0.698], ["Ga", 0.0009, 0.8044, 0.6446], ["O", 0.1547, 0.6567, 0.9084], ["O", 0.4889, 0.0172, 0.6201], ["O", 0.0173, 0.4831, 0.8033], ["O", 0.4986, 0.346, 0.7169], ["Ga", 0.8287, 0.4912, 0.9477], ["O", 0.7005, 0.9885, 0.7536], ["O", 0.6409, 0.6429, 0.8082], ["Ga", 0.9613, 0.4097, 0.7134], ["O", 0.5495, 0.6764, 0.6688], ["O", 0.6579, 0.3473, 0.9608], ["O", 0.8292, 0.1466, 0.9621], ["Ga", 0.1417, 0.1174, 0.6411], ["O", 0.7067, 0.3734, 0.6196], ["Nb", 0.6705, 0.7769, 0.7822], ["Ga", 0.6699, 0.5041, 0.6358], ["O", 0.095, 0.2025, 0.7646], ["O", 0.833, 0.6522, 0.9621], ["O", 0.7029, 0.8773, 0.8686], ["O", 0.5733, 0.1431, 0.7125], ["O", 0.8192, 0.6855, 0.7641], ["O", 0.1167, 0.7644, 0.7711], ["Ga", 0.3951, 0.5483, 0.6481], ["O", 0.3341, 0.6549, 0.6213]]}, "structure_after_r2scan": {"lattice_angstrom": [[9.567, 5.524, 0.0], [-9.567, 5.524, 0.0], [0.0, 0.0, 48.037]], "sites_fractional": [["Ga", 0.9984, 0.4971, 0.5832], ["Ga", 0.1687, 0.8315, 0.5831], ["Ga", 0.9984, 0.9934, 0.5839], ["Ga", 0.1608, 0.3258, 0.5853], ["Ga", 0.3348, 0.6655, 0.5835], ["Ga", 0.33, 0.1622, 0.5856], ["Ga", 0.4968, 0.4999, 0.5838], ["Ga", 0.6677, 0.8329, 0.5834], ["Ga", 0.5003, 0.0016, 0.5831], ["Ga", 0.6684, 0.3341, 0.5825], ["Ga", 0.8358, 0.6657, 0.584], ["Ga", 0.8278, 0.1647, 0.5863], ["N", 0.1667, 0.6638, 0.5706], ["N", 0.3323, 0.9994, 0.5703], ["N", 0.1653, 0.1626, 0.5711], ["N", 0.3285, 0.4944, 0.5711], ["N", 0.5013, 0.8336, 0.5707], ["N", 0.4967, 0.3309, 0.5718], ["N", 0.6676, 0.6659, 0.5708], ["N", 0.8343, 0.0016, 0.5716], ["N", 0.6663, 0.1669, 0.57], ["N", 0.8358, 0.5015, 0.5695], ["N", 0.0009, 0.8293, 0.5702], ["N", 0.9964, 0.3286, 0.5714], ["Ga", 0.1665, 0.6662, 0.53], ["Ga", 0.3332, 0.0005, 0.53], ["Ga", 0.1669, 0.1664, 0.5305], ["Ga", 0.3322, 0.4987, 0.5303], ["Ga", 0.5003, 0.8336, 0.53], ["Ga", 0.499, 0.3325, 0.5306], ["Ga", 0.6672, 0.6667, 0.5301], ["Ga", 0.8339, 0.0012, 0.5306], ["Ga", 0.6672, 0.1668, 0.5299], ["Ga", 0.8342, 0.5008, 0.5296], ["Ga", 0.0, 0.8326, 0.5299], ["Ga", 0.9993, 0.3321, 0.5306], ["N", 0.0, 0.5, 0.5167], ["N", 0.1667, 0.8333, 0.5167], ["N", 0.0, 0.0, 0.5167], ["N", 0.1667, 0.3333, 0.5167], ["N", 0.3333, 0.6667, 0.5167], ["N", 0.3333, 0.1667, 0.5167], ["N", 0.5, 0.5, 0.5167], ["N", 0.6667, 0.8333, 0.5167], ["N", 0.5, 0.0, 0.5167], ["N", 0.6667, 0.3333, 0.5167], ["N", 0.8333, 0.6667, 0.5167], ["N", 0.8333, 0.1667, 0.5167], ["Ga", 0.0, 0.5, 0.476], ["Ga", 0.1667, 0.8333, 0.476], ["Ga", 0.0, 0.0, 0.476], ["Ga", 0.1667, 0.3333, 0.476], ["Ga", 0.3333, 0.6667, 0.476], ["Ga", 0.3333, 0.1667, 0.476], ["Ga", 0.5, 0.5, 0.476], ["Ga", 0.6667, 0.8333, 0.476], ["Ga", 0.5, 0.0, 0.476], ["Ga", 0.6667, 0.3333, 0.476], ["Ga", 0.8333, 0.6667, 0.476], ["Ga", 0.8333, 0.1667, 0.476], ["N", 0.1667, 0.6667, 0.4626], ["N", 0.3333, 1.0, 0.4626], ["N", 0.1667, 0.1667, 0.4626], ["N", 0.3333, 0.5, 0.4626], ["N", 0.5, 0.8333, 0.4626], ["N", 0.5, 0.3333, 0.4626], ["N", 0.6667, 0.6667, 0.4626], ["N", 0.8333, 1.0, 0.4626], ["N", 0.6667, 0.1667, 0.4626], ["N", 0.8333, 0.5, 0.4626], ["N", 0.0, 0.8333, 0.4626], ["N", 1.0, 0.3333, 0.4626], ["Ga", 0.1667, 0.6667, 0.4219], ["Ga", 0.3333, 1.0, 0.4219], ["Ga", 0.1667, 0.1667, 0.4219], ["Ga", 0.3333, 0.5, 0.4219], ["Ga", 0.5, 0.8333, 0.4219], ["Ga", 0.5, 0.3333, 0.4219], ["Ga", 0.6667, 0.6667, 0.4219], ["Ga", 0.8333, 1.0, 0.4219], ["Ga", 0.6667, 0.1667, 0.4219], ["Ga", 0.8333, 0.5, 0.4219], ["Ga", 0.0, 0.8333, 0.4219], ["Ga", 1.0, 0.3333, 0.4219], ["N", 0.0, 0.5, 0.4086], ["N", 0.1667, 0.8333, 0.4086], ["N", 0.0, 0.0, 0.4086], ["N", 0.1667, 0.3333, 0.4086], ["N", 0.3333, 0.6667, 0.4086], ["N", 0.3333, 0.1667, 0.4086], ["N", 0.5, 0.5, 0.4086], ["N", 0.6667, 0.8333, 0.4086], ["N", 0.5, 0.0, 0.4086], ["N", 0.6667, 0.3333, 0.4086], ["N", 0.8333, 0.6667, 0.4086], ["N", 0.8333, 0.1667, 0.4086], ["Ga", 0.0, 0.5, 0.3678], ["Ga", 0.1667, 0.8333, 0.3678], ["Ga", 0.0, 0.0, 0.3678], ["Ga", 0.1667, 0.3333, 0.3678], ["Ga", 0.3333, 0.6667, 0.3678], ["Ga", 0.3333, 0.1667, 0.3678], ["Ga", 0.5, 0.5, 0.3678], ["Ga", 0.6667, 0.8333, 0.3678], ["Ga", 0.5, 0.0, 0.3678], ["Ga", 0.6667, 0.3333, 0.3678], ["Ga", 0.8333, 0.6667, 0.3678], ["Ga", 0.8333, 0.1667, 0.3678], ["N", 0.1667, 0.6667, 0.3545], ["N", 0.3333, 1.0, 0.3545], ["N", 0.1667, 0.1667, 0.3545], ["N", 0.3333, 0.5, 0.3545], ["N", 0.5, 0.8333, 0.3545], ["N", 0.5, 0.3333, 0.3545], ["N", 0.6667, 0.6667, 0.3545], ["N", 0.8333, 1.0, 0.3545], ["N", 0.6667, 0.1667, 0.3545], ["N", 0.8333, 0.5, 0.3545], ["N", 0.0, 0.8333, 0.3545], ["N", 1.0, 0.3333, 0.3545], ["H", 0.3333, 1.0, 0.3333], ["H", 0.1667, 0.1667, 0.3333], ["H", 0.3333, 0.5, 0.3333], ["H", 0.5, 0.8333, 0.3333], ["H", 0.6667, 0.6667, 0.3333], ["H", 0.6667, 0.1667, 0.3333], ["H", 0.8333, 0.5, 0.3333], ["H", 0.0, 0.8333, 0.3333], ["H", 1.0, 0.3333, 0.3333], ["Ga", 0.9976, 0.5005, 0.0018], ["Ga", 0.1723, 0.8388, 0.9997], ["Ga", 0.0026, 0.0082, 0.9984], ["Ga", 0.1652, 0.3352, 0.9993], ["Ga", 0.3308, 0.6666, 0.9991], ["Ga", 0.3362, 0.1707, 0.0005], ["Ga", 0.5007, 0.5036, 0.0005], ["Ga", 0.6688, 0.8317, 0.0007], ["Ga", 0.5048, 0.0015, 1.0], ["Ga", 0.6615, 0.3335, 1.0], ["Ga", 0.8347, 0.6684, 0.0006], ["Ga", 0.8325, 0.1682, 0.0007], ["N", 0.1664, 0.6694, 0.0133], ["N", 0.3396, 0.0048, 0.0136], ["N", 0.1692, 0.1715, 0.0133], ["N", 0.3317, 0.5021, 0.0127], ["N", 0.4996, 0.8305, 0.013], ["N", 0.4992, 0.3364, 0.0139], ["N", 0.6688, 0.6676, 0.0142], ["N", 0.8347, 0.0012, 0.0133], ["N", 0.6669, 0.1697, 0.0132], ["N", 0.8304, 0.4995, 0.0137], ["N", 0.0032, 0.839, 0.0119], ["N", 0.9986, 0.334, 0.0139], ["Ga", 0.1671, 0.6675, 0.054], ["Ga", 0.3346, 0.001, 0.054], ["Ga", 0.167, 0.1675, 0.0538], ["Ga", 0.3328, 0.5002, 0.0536], ["Ga", 0.4996, 0.8325, 0.0538], ["Ga", 0.4998, 0.3336, 0.0542], ["Ga", 0.6669, 0.6667, 0.0543], ["Ga", 0.8341, 0.0001, 0.0539], ["Ga", 0.6666, 0.1672, 0.0539], ["Ga", 0.8325, 0.4997, 0.0542], ["Ga", 0.0007, 0.8347, 0.0533], ["Ga", 1.0, 0.3331, 0.0542], ["N", 0.0, 0.5, 0.0674], ["N", 0.1667, 0.8333, 0.0674], ["N", 0.0, 0.0, 0.0674], ["N", 0.1667, 0.3333, 0.0674], ["N", 0.3333, 0.6667, 0.0674], ["N", 0.3333, 0.1667, 0.0674], ["N", 0.5, 0.5, 0.0674], ["N", 0.6667, 0.8333, 0.0674], ["N", 0.5, 0.0, 0.0674], ["N", 0.6667, 0.3333, 0.0674], ["N", 0.8333, 0.6667, 0.0674], ["N", 0.8333, 0.1667, 0.0674], ["Ga", 0.0, 0.5, 0.1081], ["Ga", 0.1667, 0.8333, 0.1081], ["Ga", 0.0, 0.0, 0.1081], ["Ga", 0.1667, 0.3333, 0.1081], ["Ga", 0.3333, 0.6667, 0.1081], ["Ga", 0.3333, 0.1667, 0.1081], ["Ga", 0.5, 0.5, 0.1081], ["Ga", 0.6667, 0.8333, 0.1081], ["Ga", 0.5, 0.0, 0.1081], ["Ga", 0.6667, 0.3333, 0.1081], ["Ga", 0.8333, 0.6667, 0.1081], ["Ga", 0.8333, 0.1667, 0.1081], ["N", 0.1667, 0.6667, 0.1215], ["N", 0.3333, 1.0, 0.1215], ["N", 0.1667, 0.1667, 0.1215], ["N", 0.3333, 0.5, 0.1215], ["N", 0.5, 0.8333, 0.1215], ["N", 0.5, 0.3333, 0.1215], ["N", 0.6667, 0.6667, 0.1215], ["N", 0.8333, 1.0, 0.1215], ["N", 0.6667, 0.1667, 0.1215], ["N", 0.8333, 0.5, 0.1215], ["N", 0.0, 0.8333, 0.1215], ["N", 1.0, 0.3333, 0.1215], ["Ga", 0.1667, 0.6667, 0.1622], ["Ga", 0.3333, 1.0, 0.1622], ["Ga", 0.1667, 0.1667, 0.1622], ["Ga", 0.3333, 0.5, 0.1622], ["Ga", 0.5, 0.8333, 0.1622], ["Ga", 0.5, 0.3333, 0.1622], ["Ga", 0.6667, 0.6667, 0.1622], ["Ga", 0.8333, 1.0, 0.1622], ["Ga", 0.6667, 0.1667, 0.1622], ["Ga", 0.8333, 0.5, 0.1622], ["Ga", 0.0, 0.8333, 0.1622], ["Ga", 1.0, 0.3333, 0.1622], ["N", 0.0, 0.5, 0.1755], ["N", 0.1667, 0.8333, 0.1755], ["N", 0.0, 0.0, 0.1755], ["N", 0.1667, 0.3333, 0.1755], ["N", 0.3333, 0.6667, 0.1755], ["N", 0.3333, 0.1667, 0.1755], ["N", 0.5, 0.5, 0.1755], ["N", 0.6667, 0.8333, 0.1755], ["N", 0.5, 0.0, 0.1755], ["N", 0.6667, 0.3333, 0.1755], ["N", 0.8333, 0.6667, 0.1755], ["N", 0.8333, 0.1667, 0.1755], ["Ga", 0.0, 0.5, 0.2163], ["Ga", 0.1667, 0.8333, 0.2163], ["Ga", 0.0, 0.0, 0.2163], ["Ga", 0.1667, 0.3333, 0.2163], ["Ga", 0.3333, 0.6667, 0.2163], ["Ga", 0.3333, 0.1667, 0.2163], ["Ga", 0.5, 0.5, 0.2163], ["Ga", 0.6667, 0.8333, 0.2163], ["Ga", 0.5, 0.0, 0.2163], ["Ga", 0.6667, 0.3333, 0.2163], ["Ga", 0.8333, 0.6667, 0.2163], ["Ga", 0.8333, 0.1667, 0.2163], ["N", 0.1667, 0.6667, 0.2296], ["N", 0.3333, 1.0, 0.2296], ["N", 0.1667, 0.1667, 0.2296], ["N", 0.3333, 0.5, 0.2296], ["N", 0.5, 0.8333, 0.2296], ["N", 0.5, 0.3333, 0.2296], ["N", 0.6667, 0.6667, 0.2296], ["N", 0.8333, 1.0, 0.2296], ["N", 0.6667, 0.1667, 0.2296], ["N", 0.8333, 0.5, 0.2296], ["N", 0.0, 0.8333, 0.2296], ["N", 1.0, 0.3333, 0.2296], ["H", 0.3333, 1.0, 0.2508], ["H", 0.1667, 0.1667, 0.2508], ["H", 0.3333, 0.5, 0.2508], ["H", 0.5, 0.8333, 0.2508], ["H", 0.6667, 0.6667, 0.2508], ["H", 0.6667, 0.1667, 0.2508], ["H", 0.8333, 0.5, 0.2508], ["H", 0.0, 0.8333, 0.2508], ["H", 1.0, 0.3333, 0.2508], ["O", 0.0016, 0.4904, 0.6224], ["O", 0.3368, 0.1291, 0.7697], ["Nb", 0.5205, 0.7847, 0.8818], ["Ga", 0.2541, 0.9372, 0.7561], ["O", 0.1047, 0.9287, 0.9145], ["O", 0.4726, 0.3316, 0.8178], ["O", 0.809, 0.4624, 0.7108], ["O", 0.4028, 0.7813, 0.7083], ["Ga", 0.6918, 0.9775, 0.9429], ["O", 0.24, 0.9121, 0.7151], ["O", 0.7982, 0.7658, 0.9094], ["O", 0.6482, 0.5185, 0.864], ["Ga", 0.0533, 0.9257, 0.8409], ["O", 0.6316, 0.5199, 0.9187], ["Ga", 0.435, 0.9648, 0.7108], ["O", 0.3039, 0.4715, 0.7212], ["O", 0.1378, 0.9707, 0.6669], ["O", 0.299, 0.6669, 0.9596], ["Nb", 0.0659, 0.9829, 0.7093], ["O", 0.9826, 0.5015, 0.9632], ["O", 0.8525, 0.0507, 0.9177], ["O", 0.9435, 0.7515, 0.8226], ["O", 0.1125, 0.5846, 0.7194], ["O", 0.6304, 0.2119, 0.7827], ["O", 0.9972, 0.0046, 0.8657], ["Ga", 0.7923, 0.6085, 0.8914], ["O", 0.6786, 0.8482, 0.6219], ["Ga", 0.1834, 0.0222, 0.9472], ["O", 0.837, 0.4812, 0.9105], ["O", 0.6865, 0.2529, 0.6657], ["O", 0.5713, 0.8669, 0.7998], ["Ga", 0.1178, 0.7326, 0.7011], ["O", 0.5428, 0.6934, 0.7511], ["O", 0.6889, 0.825, 0.9622], ["O", 0.427, 0.0105, 0.8092], ["O", 0.0039, 0.9633, 0.6215], ["O", 0.914, 0.0115, 0.7163], ["O", 0.9709, 0.7582, 0.7135], ["Ga", 0.6094, 0.0758, 0.6508], ["Ga", 0.4954, 0.4577, 0.8892], ["O", 0.7148, 0.0094, 0.6737], ["Ga", 0.5605, 0.01, 0.7789], ["O", 0.0872, 0.9672, 0.7499], ["O", 0.0611, 0.6905, 0.6648], ["Ga", 0.861, 0.9346, 0.8906], ["O", 0.9729, 0.6965, 0.8744], ["Nb", 0.8861, 0.1184, 0.7593], ["O", 0.9495, 0.3371, 0.6745], ["Ga", 0.1723, 0.1231, 0.7765], ["O", 0.9035, 0.2391, 0.7245], ["Ga", 0.4683, 0.1924, 0.7985], ["Nb", 0.368, 0.6471, 0.7354], ["O", 0.792, 0.1735, 0.624], ["Ga", 0.4874, 0.3512, 0.9426], ["O", 0.2182, 0.5406, 0.6642], ["Ga", 0.1224, 0.3489, 0.6595], ["O", 0.9527, 0.4536, 0.8591], ["O", 0.5129, 0.5132, 0.9626], ["Ga", 0.9691, 0.8292, 0.7843], ["Ga", 0.839, 0.3451, 0.6406], ["O", 0.3016, 0.1325, 0.6246], ["O", 0.7812, 0.4738, 0.8149], ["Ga", 0.3253, 0.882, 0.8349], ["O", 0.3921, 0.3013, 0.9092], ["Ga", 0.138, 0.5117, 0.9431], ["Nb", 0.1602, 0.8264, 0.8937], ["Ga", 0.8137, 0.3644, 0.7883], ["O", 0.3318, 0.9014, 0.9111], ["Ga", 0.3662, 0.8486, 0.9443], ["O", 0.4161, 0.8358, 0.8605], ["O", 0.853, 0.82, 0.6686], ["Ga", 0.9864, 0.1996, 0.9407], ["Ga", 0.3181, 0.9865, 0.6417], ["O", 0.5437, 0.8536, 0.9187], ["Ga", 0.6299, 0.4961, 0.8247], ["O", 0.2639, 0.6244, 0.7671], ["O", 0.4305, 0.9862, 0.6703], ["O", 0.1701, 0.7092, 0.8306], ["O", 0.8688, 0.2291, 0.784], ["O", 0.3445, 0.1808, 0.9615], ["O", 0.2158, 0.88, 0.9623], ["Ga", 0.0924, 0.599, 0.7725], ["O", 0.9086, 0.4888, 0.757], ["O", 0.0408, 0.0521, 0.9605], ["Ga", 0.6864, 0.6741, 0.943], ["O", 0.0361, 0.1568, 0.6697], ["O", 0.1066, 0.997, 0.8053], ["Ga", 0.1629, 0.6387, 0.6402], ["O", 0.3109, 0.3718, 0.6664], ["O", 0.2109, 0.1602, 0.7105], ["O", 0.8573, 0.9361, 0.7814], ["O", 0.8362, 0.6659, 0.6233], ["O", 0.1796, 0.8215, 0.6222], ["O", 0.5281, 0.9783, 0.9623], ["Ga", 0.986, 0.4711, 0.8954], ["Ga", 0.3388, 0.3474, 0.7034], ["Nb", 0.9789, 0.5918, 0.8334], ["O", 0.139, 0.284, 0.6231], ["O", 0.1384, 0.3504, 0.9616], ["O", 0.4451, 0.5914, 0.8837], ["O", 0.6255, 0.456, 0.6708], ["Ga", 0.8876, 0.1387, 0.6915], ["O", 0.0328, 0.3632, 0.9173], ["Ga", 0.8638, 0.615, 0.7384], ["O", 0.4194, 0.9355, 0.7524], ["Nb", 0.7026, 0.8379, 0.6591], ["O", 0.2163, 0.9314, 0.8586], ["O", 0.5109, 0.5205, 0.6223], ["Nb", 0.6251, 0.3295, 0.6981], ["Ga", 0.9924, 0.8075, 0.6456], ["O", 0.1345, 0.6376, 0.9101], ["O", 0.4868, 0.0197, 0.6206], ["O", 0.007, 0.4904, 0.8035], ["O", 0.4948, 0.356, 0.7173], ["Ga", 0.8203, 0.4883, 0.9478], ["O", 0.6912, 0.9934, 0.7548], ["O", 0.6324, 0.651, 0.8086], ["Ga", 0.9554, 0.4175, 0.7123], ["O", 0.5407, 0.6834, 0.6696], ["O", 0.6497, 0.3458, 0.9611], ["O", 0.8238, 0.1468, 0.9625], ["Ga", 0.1357, 0.1189, 0.6414], ["O", 0.7011, 0.3764, 0.6196], ["Nb", 0.6614, 0.7861, 0.7827], ["Ga", 0.6651, 0.5079, 0.6358], ["O", 0.0848, 0.2091, 0.7656], ["O", 0.8237, 0.649, 0.9621], ["O", 0.6967, 0.8746, 0.8689], ["O", 0.5676, 0.1518, 0.7133], ["O", 0.811, 0.6943, 0.7646], ["O", 0.1097, 0.7746, 0.7728], ["Ga", 0.3897, 0.5557, 0.6483], ["O", 0.3301, 0.6574, 0.6215]]}, "definitions": "The barrier for holes is the channel's valence edge less the insulator's, and that for electrons is the insulator's conduction edge less the channel's. By our own rule, the glass's valence edge passes over one filled level for every 20 anions, which in oxides usually puts it 0.2 to 0.7 eV under the highest, and with nitrogen can put it further. Its conduction edge passes over up to as many empty levels that are spread over fewer than ten atoms.", "run_times": ["r²SCAN and HSE06 on the channel's crystal (4 atoms): 11 s on 16 vCPUs (Intel Xeon).", "melt, quench and vibrations of the glass with PET-MAD, 6 runs (119 atoms): 2,538 to 2,994 s each on 4 vCPUs (AMD EPYC).", "r²SCAN relaxation of the glass in the DFT code, 6 runs (119 atoms): 226 to 784 s each on 16 vCPUs (AMD EPYC).", "levels of the glass in the DFT code, once with HSE06 and twice with dielectric-dependent PBE0, 6 runs (119 atoms): 378 to 863 s each on 16 vCPUs (AMD EPYC, Intel Xeon).", "melt and quench of the insulator on the channel with PET-MAD, 10 runs (301 atoms): 961 to 3,075 s each on 16 vCPUs (AMD EPYC, Intel Xeon).", "r²SCAN relaxation of the stack in the DFT code, 10 runs (391 atoms): 433 to 1,343 s each on 16 vCPUs (AMD EPYC, Intel Xeon)."]}